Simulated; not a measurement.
{"formula": "Ti5FeIr4", "space_group": "P4/mmm", "property": "orbital make-up of the electronic states", "method": {"name": "r²SCAN, with Löwdin's projections of the states", "program": "our DFT code", "known_error": "In our tests on 61 crystals, our DFT code and VASP agreed within 0.05 eV on a centre and 1 point on a share nine times in ten, but another choice of orbitals often changes a share by 10 to 60% of itself, and typically moves a centre by 0.1 eV, or by 0.3 for an early metal's d and 0.7 for a metal's p."}, "notes": ["Our DFT code projects the states on free atoms' orbitals, made orthogonal by Löwdin's method, and our own script averages over energy, so counts and shares are approximate.", "A shell's centre is the mean energy of the middle 80% of its filled states, over all its element's atoms, and its marks are the means around their 10% and 90% points. Its count includes its share of the bonds, so a formally empty shell has one too.", "Energies are from the Fermi level, and states are counted down to −12 eV, or −17 for Ti 3d. A shell may have gaps between its marks, so its centre is a mean and needn't be a level. Weight in a distant band can pull a mark far out, and the centre too.", "Densities of states are of both spins, and are converged to about 5%, except beside narrow peaks and in dips. Those at the Fermi level are averaged over about 0.1 eV, so beside a steep edge they take in its tail.", "The rest of the states lies in shells that aren't named, such as most elements' outer s, or in no orbital, as between the atoms. Most metals' empty p shells aren't projected on, so their neighbours' counts and shares take in part of that weight.", "These states are calculated without spin–orbit coupling, which would split Ir 5d.", "The remaining notes are on the crystal's structure and ground state.", "r²SCAN puts the magnetic metals Cr, Fe and Co too low in energy beside many of their compounds, so one that has been made can seem unstable, most of all where that element is among its competing phases.", "r²SCAN can give a metal moments that are too large, or that the real one lacks, and can choose the wrong order."], "values": {"filled_shells": {"Ti 3d": {"electrons_per_atom": 2.8, "centre_eV": -2.82, "lower_mark_eV": -5.3, "upper_mark_eV": -0.5}, "Fe 3d": {"electrons_per_atom": 6.9, "centre_eV": -2.2, "lower_mark_eV": -3.7, "upper_mark_eV": -0.9}, "Ir 5d": {"electrons_per_atom": 8.0, "centre_eV": -3.77, "lower_mark_eV": -5.4, "upper_mark_eV": -1.9}}, "states_at_the_fermi_level_per_eV_per_atom": 0.77, "mean_states_per_eV_per_atom_in_ranges_from_the_fermi_level": {"−1.5 to 0 eV": 0.55, "−0.3 to 0 eV": 0.6, "0 to 0.3 eV": 0.81, "0 to 1.5 eV": 1.29}, "shares_at_the_fermi_level_percent": {"Ti 3d": 64, "Ir 5d": 17, "Fe 3d": 6, "the rest": 13}, "states_at_the_fermi_level_per_eV_per_atom_of_its_element": {"Ti 3d": 0.99, "Fe 3d": 0.44, "Ir 5d": 0.33}}, "structure": {"cell": {"a": 2.961, "c": 16.594}, "sites": [["Ti", "1a", 0, 0, 0], ["Ti", "2g", 0, 0, 0.2072], ["Ti", "2g", 0, 0, 0.4109], ["Fe", "1d", 0.5, 0.5, 0.5], ["Ir", "2h", 0.5, 0.5, 0.1062], ["Ir", "2h", 0.5, 0.5, 0.3094]], "relaxed_in": "r²SCAN", "starting_structure": "a calculated one from the Alexandria database"}, "ground_state": {"method": "r²SCAN", "program": "our DFT code", "energy_above_hull_meV_per_atom": 38, "magnetic_order": "ferromagnetic"}, "notes_on_the_results": {"notes": ["Within 1.5 eV of the Fermi level the density of states, per eV and atom and averaged over about 0.1 eV, is highest (1.82) at the upper end of that range. Within 1.5 eV of the Fermi level it is lowest (0.45) at −0.95 eV."]}, "run_times": {"this_property": ["Our DFT code, r²SCAN single point with density of states (10 atoms, 432 k-points, 1,936-point k-mesh for the density of states, spin-polarised): 61 s on 16 vCPUs (Intel Xeon)."]}}